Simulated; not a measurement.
{"formula": "V6Mn5Co", "space_group": "Immm", "property": "magnetocrystalline anisotropy and orbital moments", "method": {"name": "r²SCAN with spin–orbit coupling, in the projected form, by second variation, summed by tetrahedra, without the spins' canting", "program": "dft", "known_error": "On 20 ferromagnetic metals in our tests, given their measured structures and orders, it had the measured easy direction for 16 and the anisotropy constant within a factor of two for 10, but another order can reverse its sign. r²SCAN has no unique form for spins that can tilt. On 60 random magnets with small cells, in the DFT code but with smearing, older PAW data and coarser k-meshes, the spin–orbit part in its multicollinear form, which we trust less, differed from the projected form's by a median of 21%, and had the other sign for 6."}, "notes": ["The anisotropy is for 0 K, and includes the dipolar energy. We haven't tested the orbital moments against measurements.", "The remaining notes are on the crystal's structure and ground state.", "r²SCAN puts the magnetic metals Cr, Fe and Co too low in energy beside many of their compounds, so one that has been made can seem unstable, most of all where that element is among its competing phases.", "r²SCAN can give a metal moments that are too large, or that the real one lacks, and can choose the wrong order.", "r²SCAN's large moments on V made several metals' volumes over 5% too large in our tests."], "caution": "Some of these results are doubtful; see the notes after them.", "structure": {"cell": {"a": 4.158, "b": 5.905, "c": 12.482}, "sites": [["V", "4g", 0, 0.2514, 0], ["V", "8l", 0, 0.2491, 0.3344], ["Mn", "2b", 0, 0.5, 0.5], ["Mn", "4i", 0, 0, 0.1673], ["Mn", "4j", 0.5, 0, 0.3355], ["Co", "2c", 0.5, 0.5, 0]], "relaxed_in": "r²SCAN", "starting_structure": "a calculated one from the Alexandria database"}, "values": {"anisotropy_constant_MJ_per_m3": 0.021, "anisotropy_energy_meV_per_magnetic_atom": 0.0016, "easy_axis": "a", "hard_axis": "c", "direction_is_clear_of_the_k_point_error": true, "spin_magnetisation_T": 0.1, "orbital_moments_μB": {"spins along a": {"V1": -0.024, "V2": -0.019, "Mn1": 0.01, "Mn2": 0.011, "Mn3": 0.01, "Co": 0.02}, "spins along b": {"V1": -0.019, "V2": -0.022, "Mn1": 0.011, "Mn2": 0.011, "Mn3": 0.01, "Co": 0.02}}}, "ground_state": {"method": "r²SCAN", "program": "dft", "energy_above_hull_meV_per_atom": 43, "magnetic_order": "ferrimagnetic", "kind_of_order_is_decided_in_this_method": false}, "notes_on_the_results": {"notes": ["In the calculated order, spins are opposed in all of the Mn3–V1 pairs at 2.52 Å and in none of the Co–V2 pairs at 2.54 Å. An element's sites are numbered as they come in the structure. The real crystal's pattern can be another.", "Spin–orbit coupling is added to the collinear state by second variation. In r²SCAN the spin moments within atomic spheres are V1 1.67, V2 1.76, Mn1 −2.29, Mn2 −2.53, Mn3 −2.37, Co 0.90 μB. The magnetic atoms are taken to be those of V1, V2, Mn1, Mn2, Mn3 and Co.", "The easiest direction is a. Spins along b cost 0.0016 meV per magnetic atom more, and along c, the hardest, 0.0060. The barrier between the first two is K = 0.0207 MJ/m³, to within about 0.0035 from the k-points and how they are summed.", "In meV per magnetic atom, the energy along b less that along a is made of +0.0002 from spin–orbit coupling in second variation with smearing, +0.0005 from removing the smearing and +0.0010 from the dipolar fields between the atoms (without a sample's shape). Half the change in each element's spin–orbit energy is V +0.0019, Mn −0.0031, Co +0.0014. That splits what two elements cause together equally between them, and would add up to the first part if second order were exact. The shares leave out what removing the smearing adds, so they are at best a rough guide to which element causes the anisotropy.", "Orbital moments are means over a site's atoms, projected on orthogonalised (Löwdin) atomic orbitals, in second variation, and positive where parallel to the atom's spin.", "The anisotropy field 2|K|/M would be 0.50 T and the hardness 1.56, but no field, magnetic hardness or energy product is given as a value where μ₀M is under 0.2 T.", "The elements' parts nearly cancel, so second variation may be far off a self-consistent result.", "The dipolar part is summed over the spin density of the run without spin–orbit coupling. It leaves out each atom's field on itself, taking an atom to be all the points that lie nearest to it. With touching spheres as the atoms, it would be +0.0011 meV per magnetic atom, in place of +0.0010.", "In its projected form, r²SCAN sees the spin density only along the direction that is being tested, so a tilt of the spins away from that direction has no exchange field. Symmetry lets the spins cant when they lie along some of these directions. The projected form leaves out the energy of that canting, which can exceed the whole anisotropy, and reverse its sign.", "The finest k-mesh has 1,944 points. The directions' energies are summed on it by tetrahedra, which have no smearing but converge more slowly with the k-mesh. The density, the spin and orbital moments and the elements' shares have a Gaussian smearing of 0.1 eV. The PAW data and the cutoff, of 561 eV, are the defaults of the DFT code.", "The remaining notes are on the crystal's structure and ground state.", "The magnetic order is undecided, since the lowest states are too close to rank with confidence."]}, "run_times": {"this_property": ["r²SCAN single point (12 atoms, 243 k-points, spin-polarised): 98 s on 4 vCPUs (Intel Xeon).", "NumPy and SciPy, dipolar sum over the spin density: 15 s on 4 vCPUs (Intel Xeon).", "r²SCAN single point with force-theorem magnetic anisotropy, continued from the converged state (12 atoms, 243 k-points, 1,944-point k-mesh for the non-self-consistent bands, spin-polarised): 16 min on 4 vCPUs (Intel Xeon).", "Together these used 72 vCPU-minutes."]}}